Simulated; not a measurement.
{"formula": "BaGa4Se7", "space_group": "Pc", "property": "relaxed structure and ground state", "method": {"name": "r²SCAN+rVV10", "program": "dft", "in_general": "The crystal is relaxed with density functional theory in a plane-wave PAW code, using r²SCAN+rVV10, with spin. That is r²SCAN, a meta-GGA functional, with the nonlocal rVV10 term for dispersion forces. DFT starts from a learned potential's guess (PET-MAD or PET-OMat) where that lies near the starting structure, and from the starting structure too where the guess goes far. A few collinear magnetic orders are tried wherever a moment survives, and the relaxation keeps the starting symmetry unless such an order lowers it. All this is at 0 K, for perfectly ordered crystals, without zero-point energy, spin–orbit coupling or a Hubbard U."}, "structure": {"cell": {"a": 7.648, "b": 6.523, "c": 14.711, "beta": 121.09}, "sites": [["Ba", "2a", 0, 0.1457, 0], ["Ga", "2a", 0.0737, 0.3431, 0.3194], ["Ga", "2a", 0.3287, 0.1359, 0.8219], ["Ga", "2a", 0.558, 0.3351, 0.3059], ["Ga", "2a", 0.5669, 0.4896, 0.0471], ["Se", "2a", 0.2387, 0.3928, 0.5048], ["Se", "2a", 0.2366, 0.481, 0.7373], ["Se", "2a", 0.4673, 0.0097, 0.2231], ["Se", "2a", 0.5622, 0.1339, 0.0082], ["Se", "2a", 0.7492, 0.4696, 0.7429], ["Se", "2a", 0.7826, 0.3514, 0.4929], ["Se", "2a", 0.9968, 0.0041, 0.7672]], "relaxed_in": "r²SCAN+rVV10", "starting_structure": "a measured one from the Crystallography Open Database", "before_relaxation": {"space_group": "Pc", "cell": {"a": 7.625, "b": 6.511, "c": 14.702, "beta": 121.24}, "sites": [["Ba", "2a", 0, 0.1465, 0], ["Ga", "2a", 0.0712, 0.3417, 0.3184], ["Ga", "2a", 0.3265, 0.1368, 0.8212], ["Ga", "2a", 0.5567, 0.3341, 0.3055], ["Ga", "2a", 0.5639, 0.4928, 0.0464], ["Se", "2a", 0.2354, 0.3901, 0.5042], ["Se", "2a", 0.2345, 0.4822, 0.7367], ["Se", "2a", 0.4666, 0.008, 0.2231], ["Se", "2a", 0.558, 0.1367, 0.0075], ["Se", "2a", 0.747, 0.4693, 0.7423], ["Se", "2a", 0.7815, 0.3494, 0.4932], ["Se", "2a", 0.9936, 0.0052, 0.7657]]}}, "values": {"volume_Å3_per_atom": 26.19, "density_g_per_cm3": 5.12, "formation_energy_eV_per_atom": -1.03, "cohesive_energy_eV_per_atom": 3.8, "band_gap_eV": 2.12, "least_direct_gap_eV": 2.12, "magnetic_order": "none"}, "measured": ["Measured at 93 K: a = 7.625 Å, b = 6.511 Å, c = 14.702 Å and β = 121.24° (Yao et al., Inorganic Chemistry, 2010; COD 4316718). The relaxed volume is 0.7% larger. In the measured cell, the relaxed fractional coordinates put every atom within 0.03 Å of its measured place."], "notes_on_the_results": {"notes": ["Relaxed BaGa₄Se₇: space group Pc, 24 atoms in the primitive cell, 26.19 Å³ per atom, 5.12 g/cm³", "Neighbours: Ba has 12 Se at 3.41 to 4.24 Å [BaSe₁₂ anticuboctahedron; 1 more Se at 5.06 Å]. Ga1, Ga2, Ga3 and Ga4 have 4 Se at 2.36 to 2.49 Å [GaSe₄ tetrahedron, angles 99 to 126°]. Se1, Se3, Se4 and Se7 have 2 Ga at 2.36 to 2.39 Å (99 to 102° apart) and 2 Ba (1 at 3.41 to 3.54 and 1 at 3.94 to 4.24 Å). Se2 and Se5 have 3 Ga at 2.43 to 2.49 Å and 1 Ba at 3.86 to 3.87 Å. Se6 has 2 Ga at 2.38 and 2.41 Å (101° apart) and 2 Ba at 3.62 and 3.65 Å. The shortest Ga–Ga distance is 3.61 Å.", "Formation energy: −1.030 eV per atom, from bcc Ba (space group Im-3m), α-Ga (space group Cmce) and trigonal Se (space group P3_121).", "Magnetism: no moments survive from a start with parallel spins.", "Band gap (r²SCAN+rVV10): 2.12 eV, direct, at Γ."]}, "run_times": {"this_calculation": ["The learned potential PET-MAD, first guess at the structure, which DFT may not use (24 atoms): 13 s on 4 vCPUs (AMD EPYC).", "r²SCAN+rVV10 single point, 2 runs (24 atoms): 22 s (18 k-points, spin-polarised) and 31 s (64 k-points) on 16 vCPUs (AMD EPYC).", "r²SCAN+rVV10 relaxation (24 atoms, 18 k-points, 6 steps): 33 s on 16 vCPUs (AMD EPYC).", "r²SCAN+rVV10 single point with band energies, 2 runs (24 atoms, 18 k-points): 21 s (bands at 13 k-points) and 49 s (bands at 55 k-points) on 16 vCPUs (AMD EPYC).", "Together these used 42 vCPU-minutes."]}}